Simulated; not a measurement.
{"formula": "Cs7Ca4(N3)15", "space_group": "P-1", "property": "effective masses", "method": {"name": "r²SCAN without spin–orbit coupling or phonons, as the bare bands' conductivity masses, averaged over each edge's carriers at 300 K", "program": "The DFT code and BoltzTraP2 26.3.1"}, "notes": ["A carrier's mass is the harmonic mean over directions.", "The distance to the next band is the least at one k-point, among the states within 0.1 eV of the edge.", "A density-of-states mass gives the effective density of states at 300 K, and can lie under the conductivity mass where a band isn't parabolic.", "Values are capped at 50 mₑ. A heavier mass is only rough, and the interpolation's noise can make it far too light.", "Coordinates of k are in the reciprocal axes of the conventional cell.", "The remaining notes are on the crystal's structure and ground state.", "r²SCAN makes azides too stable beside N₂. So an azide can seem stable though the real one would release energy by giving off N₂.", "The gap in r²SCAN is typically 20 to 30% too narrow, by our tests."], "caution": "Some of these results are doubtful; see the notes after them.", "values": {"electron_mass_mₑ": 5.2, "electron_masses_by_direction_mₑ": {"at 7° from the normal to the ac plane": 3.3, "at 18° from a": 5.4, "at 11° from [101]": 11}, "electron_density_of_states_mass_mₑ": 5.2, "effective_density_of_conduction_states_at_300_K_per_cm3": 3e+20, "conduction_bottom_at": "near k = (0.12, −0.26, 0.15)", "distance_to_the_next_conduction_band_eV": 0.05, "hole_mass_mₑ": 18, "hole_masses_by_direction_mₑ": {"along [111]": 7.0, "at 8° from [01−1]": 47, "at 5° from a": "over 50"}, "hole_density_of_states_mass_mₑ": 10, "effective_density_of_valence_states_at_300_K_per_cm3": 8.1e+20, "valence_top_at": "zone-boundary point k = (−0.5, 0.5, 0.5)", "distance_to_the_next_valence_band_eV": 0.03}, "structure": {"cell": {"a": 9.247, "b": 10.878, "c": 11.678, "alpha": 93.18, "beta": 107.72, "gamma": 113.31}, "sites": [["Cs", "1a", 0, 0, 0], ["Cs", "2i", 0.0707, 0.4703, 0.8147], ["Cs", "2i", 0.2326, 0.3727, 0.4833], ["Cs", "2i", 0.3502, 0.9566, 0.7749], ["Ca", "2i", 0.2577, 0.9611, 0.3819], ["Ca", "2i", 0.4315, 0.5414, 0.1472], ["N", "1b", 0, 0, 0.5], ["N", "2i", 0.0107, 0.7562, 0.8113], ["N", "2i", 0.0452, 0.1021, 0.7513], ["N", "2i", 0.0651, 0.3048, 0.1303], ["N", "2i", 0.128, 0.7506, 0.4512], ["N", "2i", 0.144, 0.0517, 0.5149], ["N", "2i", 0.1398, 0.3661, 0.0704], ["N", "2i", 0.152, 0.6879, 0.5287], ["N", "2i", 0.1629, 0.1997, 0.755], ["N", "2i", 0.1714, 0.6257, 0.6057], ["N", "2i", 0.2179, 0.8433, 0.1773], ["N", "2i", 0.2548, 0.7685, 0.1296], ["N", "2i", 0.2804, 0.298, 0.758], ["N", "2i", 0.2902, 0.6933, 0.0807], ["N", "2i", 0.3713, 0.1642, 0.3064], ["N", "2i", 0.4055, 0.1441, 0.0235], ["N", "2i", 0.413, 0.2797, 0.302], ["N", "2i", 0.4095, 0.6528, 0.3502], ["N", "2i", 0.4562, 0.262, 0.0348], ["N", "2i", 0.45, 0.7677, 0.3876], ["N", "2i", 0.4537, 0.3958, 0.2995], ["N", "2i", 0.4896, 0.8835, 0.4256], ["N", "2i", 0.491, 0.6177, 0.9556]], "relaxed_in": "r²SCAN", "starting_structure": "a measured one from the Crystallography Open Database"}, "ground_state": {"method": "r²SCAN", "program": "dft", "energy_above_hull_meV_per_atom": 39, "magnetic_order": "none"}, "notes_on_the_results": {"notes": ["Holes, whose edge lies at the zone-boundary point k = (−0.5, 0.5, 0.5): 7.04 mₑ along [111], 47.1 at 8° from [01−1] and 200 at 5° from a, with a harmonic mean of 17.8. Their density-of-states mass, with all bands and valleys, is 10.1 mₑ. At the edge's own wavevector, the next band lies 0.11 eV lower. Among the states within 0.1 eV of the edge, that vertical distance falls to about 0.03 eV."], "on_the_method": {"known_error": "We have no test on bands as narrow as its electrons' and holes', whose masses depend strongly on the functional, and whose real carriers often hop as small polarons."}}, "run_times": {"this_property": ["r²SCAN single point with band energies, 6 runs (56 atoms, 12 k-points): from 7 s (bands at 1 k-point) to 2.5 min (bands at 320 k-points) on 16 vCPUs (AMD EPYC), summing to 7.6 min.", "BoltzTraP2, band interpolation and Boltzmann transport (56 atoms, 23 bands, 291 irreducible k-points): 7 s on 4 vCPUs (AMD EPYC).", "Together these used 2.0 vCPU-hours."]}}